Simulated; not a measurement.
{"formula": "Cu6Hg3As4S12", "space_group": "R3", "property": "band gap", "method": {"name": "HSE06, without phonons or spin–orbit coupling, but for the values that name the coupling", "program": "dft", "known_error": "In our tests on 80 compounds of Cu or Ag, HSE06 missed the measured gap by 0.35 eV on average, and was usually too narrow."}, "notes": ["The change that spin–orbit coupling makes to the gap is from HSE06 made self-consistent with it."], "values": {"band_gap_eV": 1.25, "gap_type": "direct", "valence_top_at": "Γ", "conduction_bottom_at": "Γ", "least_direct_gap_eV": 1.25, "band_gap_with_spin_orbit_eV": 1.25, "least_direct_gap_with_spin_orbit_eV": 1.25}, "structure": {"cell": {"a": 13.78, "c": 9.332}, "sites": [["Cu", "9b", 0.0347, 0.5964, 0], ["Cu", "9b", 0.0515, 0.1551, 0.6728], ["Hg", "9b", 0.109, 0.3638, 0.9971], ["As", "3a", 0, 0, 0.3093], ["As", "9b", 0.1698, 0.1164, 0.9906], ["S", "9b", 0.0386, 0.6099, 0.754], ["S", "9b", 0.0588, 0.1665, 0.4266], ["S", "9b", 0.11, 0.3448, 0.7197], ["S", "9b", 0.1933, 0.1295, 0.7486]], "relaxed_in": "r²SCAN", "starting_structure": "a measured one from the Crystallography Open Database"}, "ground_state": {"method": "r²SCAN", "program": "dft", "energy_above_hull_meV_per_atom": 29, "band_gap_eV": 0.53, "band_gap_with_spin_orbit_eV": 0.52, "magnetic_order": "none"}, "run_times": {"this_property": ["HSE06 single point with band energies (25 atoms, 28 k-points, bands at 3 k-points): 2.5 min on 16 vCPUs (AMD EPYC).", "HSE06 single point (25 atoms, 2×2×2 k-mesh): 20 s on 16 vCPUs (AMD EPYC).", "HSE06+SOC single point (25 atoms, 2×2×2 k-mesh): 73 s on 32 vCPUs (AMD EPYC).", "Together these used 84 vCPU-minutes."]}}